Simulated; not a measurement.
{"material": "amorphous Zn₂₈Ga₂₇In₂₃Sn₂₂ oxide", "nominal_atomic_percent": {"Ga": 10.93, "In": 9.31, "O": 59.51, "Sn": 8.91, "Zn": 11.34}, "how_its_cells_were_made": "The learned potential PET-MAD-S 1.6 cooled 6 melts of about 99 atoms (starting temperature 3400 to 3800 K) at 76 to 240 K/ps, with its pressure corrected to DFT's, to 45% of their starting temperature, and then to 300 K in a few ps. VASP, in r²SCAN+rVV10 without spin, then relaxed each glass's atoms and volume at 0 K. Springs kept the hot anions from pairing. So fast a quench leaves more disorder than a real glass has, and the composition may really crystallise or unmix.", "cell": "Number 4 of 6. One cell's values scatter about the glass's.", "atoms_in_the_cell": {"Ga": 10, "In": 10, "O": 59, "Sn": 9, "Zn": 11}, "structure": {"method": "A learned potential's quench, last relaxed in r²SCAN+rVV10 by our DFT code.", "cubic_cell_side_angstrom": 10.705, "positions_angstrom": {"Ga": [[5.74, 8.06, 7.7], [1.65, 9.55, 0.8], [8.27, 5.25, 3.57], [1.92, 0.77, 6.48], [7.52, 7.78, 1.91], [10.63, 1.68, 4.07], [5.25, 1.24, 4.46], [7.87, 2.26, 2.42], [4.81, 7.34, 0.06], [0.1, 7.06, 0.84]], "In": [[5.15, 4.72, 2.36], [8.65, 2.81, 9.4], [8.95, 10.44, 10.6], [7.5, 2.75, 5.79], [8.4, 6.25, 6.59], [5.56, 5.45, 5.61], [0.23, 3.95, 1.75], [5.87, 4.99, 8.75], [3.0, 5.65, 7.74], [3.69, 10.28, 9.52]], "O": [[6.93, 4.33, 4.47], [7.93, 1.44, 0.34], [7.87, 8.72, 0.19], [4.7, 6.76, 6.95], [0.38, 10.54, 4.12], [7.92, 1.7, 7.68], [1.3, 2.48, 2.9], [0.58, 10.25, 6.84], [10.55, 2.78, 10.7], [0.91, 5.44, 0.43], [9.56, 2.63, 5.27], [1.45, 5.11, 3.2], [1.62, 7.23, 7.48], [2.54, 10.5, 2.46], [10.26, 5.17, 7.28], [3.54, 8.24, 3.51], [3.97, 6.2, 1.4], [8.16, 8.91, 3.23], [4.11, 4.97, 4.16], [1.69, 9.49, 9.54], [9.47, 9.9, 8.71], [9.51, 5.89, 4.77], [7.38, 7.21, 8.17], [0.88, 7.97, 4.65], [3.13, 10.54, 5.52], [1.44, 2.32, 5.53], [4.99, 8.59, 9.27], [1.34, 7.94, 1.76], [9.89, 7.82, 6.75], [2.31, 1.1, 0.08], [1.92, 4.96, 5.93], [8.93, 3.98, 2.33], [6.63, 3.38, 9.74], [4.04, 5.94, 9.55], [5.77, 8.25, 1.52], [10.35, 7.34, 9.66], [8.87, 4.98, 9.81], [6.97, 6.04, 2.5], [6.45, 3.26, 1.66], [9.08, 6.73, 1.28], [5.54, 1.74, 6.21], [3.5, 9.05, 0.56], [8.56, 10.32, 5.61], [3.53, 3.54, 1.26], [9.42, 1.31, 2.7], [4.44, 4.15, 7.33], [7.13, 4.65, 7.04], [3.82, 2.22, 3.76], [6.93, 7.24, 5.31], [5.5, 10.14, 3.96], [1.88, 4.15, 9.03], [5.14, 1.0, 9.1], [6.49, 6.2, 10.5], [2.64, 1.34, 8.09], [6.98, 1.69, 3.96], [6.11, 9.56, 6.75], [4.84, 0.75, 1.44], [10.49, 2.14, 8.14], [10.55, 9.93, 1.05]], "Sn": [[2.14, 9.46, 4.21], [0.53, 6.42, 5.87], [0.37, 8.71, 8.26], [2.46, 3.76, 4.34], [8.3, 7.02, 9.93], [7.04, 9.22, 4.96], [4.53, 9.56, 2.24], [1.32, 2.25, 9.44], [3.07, 1.72, 1.88]], "Zn": [[4.37, 2.31, 7.74], [6.39, 0.51, 7.65], [2.86, 4.99, 0.13], [2.58, 6.68, 2.71], [0.1, 5.19, 9.24], [0.04, 3.41, 6.6], [5.93, 1.87, 0.12], [7.55, 4.66, 0.72], [9.43, 0.5, 7.25], [10.13, 9.24, 5.38], [9.64, 10.08, 2.75]]}}, "density": {"method": "The volume that VASP's r²SCAN+rVV10 gave after the learned potential's quench.", "known_error": "It was 4% from the measured density (root mean square) in 45 oxide glasses and dense films.", "g_per_cm3": 6.2}, "thermal_conductivity": {"method": "Calculated by the harmonic theory of Allen and Feldman, in r²SCAN+rVV10 without spin, by our plane-wave PAW DFT code. That relaxed the cell's atoms again at its volume, to 0.003 eV/Å, and found its force constants by perturbation theory, at 500 eV and Γ. They were interpolated to 4×4×4 wavevectors, with the long-ranged forces of the Born charges. A mode's diffusivity sums its couplings to the others by the heat flux, and we gave that sum's delta function a Gaussian's standard deviation of 1 meV, which is four spacings of the lower half of the modes. The modes have Bose–Einstein statistics, and the structure is frozen at every temperature. Anharmonicity, the long free paths of sound waves, any electrons' heat and a film's interfaces are left out.", "known_error": "It usually reads low, and it failed its check on films. For about 55 bulk oxide glasses at room temperature, it gave a median 0.8 of the measured value, and 0.65 to 1.1 for eight in ten. About a quarter of those were measured as diffusivities, which we multiplied by our own heat capacities. For 19 oxide and nitride films the median was 0.8 too, but that range was 0.5 to 1.6, and it predicted the changes between one laboratory's films no better than assuming none. In–Zn and In–Ga–Zn oxides read 0.45 to 0.75, and no oxide of Hf or Zr could be checked. Other temperatures are nearly unchecked, and the cold values can be much lower still, as Si₃N₄'s was at 100 K.", "at_300_k_w_per_m_k": 0.823, "along_x_y_and_z_at_300_k_w_per_m_k": [0.819, 0.781, 0.869], "by_temperature_w_per_m_k": {"100 K": 0.451, "150 K": 0.601, "200 K": 0.703, "250 K": 0.774, "300 K": 0.823, "400 K": 0.882, "500 K": 0.915, "600 K": 0.934}}, "dielectric_response": {"method": "Perturbation theory in r²SCAN+rVV10 by our DFT code, on a shifted 2×2×2 mesh, with the ions' part from the harmonic modes at Γ. One soft mode can dominate that part in a cell.", "known_error": "These weren't themselves checked against measurements. In 356 oxide cells both constants were a median 2% above those of a method in VASP, whose static constant erred by about 25% against measured oxides. That one was 1.6 to 1.8 times too high for five of nine films with much La or Zr, and only 0.4 to 0.6 of the four highest measured constants, those of Nb₂O₅, SrTa₂O₆, LaLuO₃ and a bismuth borate.", "electronic_dielectric_constant": 4.18, "static_dielectric_constant": 14.1, "mean_born_charges_e": {"Ga": 3.06, "In": 3.25, "O": -2.08, "Sn": 3.98, "Zn": 2.17}}, "notes_on_the_results": {"remarks": ["1 of the 6 melts showed Bragg peaks at first, and ended amorphous only when cooled again, faster."]}, "run_times": ["r²SCAN+rVV10 relaxation, perturbation theory with a field and Allen–Feldman sums in our DFT code (99 atoms): 782 s on 16 vCPUs (AMD EPYC)."]}